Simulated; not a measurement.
{"formula": "Ge2As2Te5", "space_group": "P-3m1", "property": "point defect", "of": {"defect": "Te vacancy", "site": ["Te", "2d", "1/3", "2/3", 0.4103]}, "method": {"name": "DD-RSH-CAM supercell at one k-point, with the atoms held where r²SCAN+rVV10 left them after a search in PBEsol, and corrected for its size", "program": "VASP 6.6.1, with our DFT code for the band gap and the permittivities, and pydefect 0.10.1 for the correction", "known_error": "Seven anion vacancies' levels were 0.2 eV from measured ones on average."}, "notes": ["Those differ slightly, which adds to the error of any difference between the runs, and can by itself fail a check.", "The remaining notes are on the crystal's structure and ground state.", "The ground state's two gaps alone don't show whether spin–orbit coupling has inverted the bands.", "With spin–orbit coupling a gap in r²SCAN+rVV10 is usually too narrow, unless the bands are inverted, so it needn't be nearer the real one than the gap without."], "caution": "Some of these results are doubtful; see the notes after them.", "structure": {"cell": {"a": 4.117, "c": 16.731}, "sites": [["Ge", "2d", "1/3", "2/3", 0.1054], ["As", "2c", 0, 0, 0.3182], ["Te", "1a", 0, 0, 0], ["Te", "2d", "1/3", "2/3", 0.4103], ["Te", "2d", "1/3", "2/3", 0.7925]], "relaxed_in": "r²SCAN+rVV10", "starting_structure": "a calculated one from the Materials Project"}, "values": {"host_band_gap_eV": 0.33, "stable_charges": [2, 1, 0], "further_charges_may_be_stable": true, "transition_levels": [{"charges": "+2/+1", "above_valence_band_eV": 0.11, "below_conduction_band_eV": 0.22}, {"charges": "+1/0", "above_valence_band_eV": null, "below_conduction_band_eV": null}]}, "ground_state": {"method": "r²SCAN+rVV10", "program": "our DFT code", "energy_above_hull_meV_per_atom": 30, "magnetic_order": "none"}, "notes_on_the_results": {"notes": ["Charges from +2 to 0 were calculated, in a supercell of 63 atoms whose images lie 10.9 Å apart. There, at one mean-value k-point, away from Γ, VASP relaxed nine defect structures with PBEsol, and then, with r²SCAN+rVV10, the best at each charge that the defect held. A relaxation stops, often at its first step in the second functional, once it is predicted to gain under 4 meV more in the first or 8 meV in the second, and that gain is counted. One that runs out of steps may have up to 50 meV left. The size correction (after Kumagai and Oba) uses a static permittivity taken as 96 to over 200 by axis. In our DFT code's perturbation theory with r²SCAN a polar vibration is imaginary, at 83i cm⁻¹, perhaps only for want of k-points, and that vibration is taken as real and very soft. That functional gives this crystal a direct gap of only 0.40 eV, so the permittivity is a rough one, from a coarse k-mesh that avoids the points of high symmetry. Of three sites it is on the one that is lowest at a charge of +2, by 0.33 and 0.41 eV in PBEsol. Its other charges were started only there, and on another site its levels may differ.", "VASP then ran DD-RSH-CAM on three of the defect's structures and on the perfect cell, with the atoms held. Those are the states that were stable in r²SCAN or might become so, and the hybrid hasn't tested any other charge. The valence-band top is the perfect cell's highest level, moved by r²SCAN's step from its k-point to the true top, and the gap of 0.3 eV is DD-RSH-CAM's by our DFT code. These values leave out spin–orbit coupling, which narrows the ground state's gap by 0.11 eV. DD-RSH-CAM's share of exact exchange falls from 100% at short range to 2% at long range, which is the inverse of the crystal's electronic permittivity, and is half way between at 0.4 Å.", "As the Fermi level rises through the gap, the defect's charge goes from +2 to +1, then 0. (+2/+1) lies 0.11 eV above the valence-band top and 0.22 eV below the conduction-band bottom. (+1/0) isn't settled: at a charge of 0, a further electron may well be held like the one before it, but this method can't show by how much. It isn't known whether the defect can turn negative.", "Counting from the valence-band top, the study from r²SCAN+rVV10's energies, in HSE06's gap of 0.5 eV, has (+2/+1) at 0.06 eV; (+1/0) at 0.35 eV. That puts (+2/+1) 0.42 eV and (+1/0) 0.13 eV below HSE06's conduction-band bottom.", "At a charge of +2, its 3 nearest As (at first 2.83 Å away) move about 0.25 Å outwards. At a charge of +1, with one unpaired electron and 40% of the atoms' spin on one As, its 3 nearest As (at first 2.83 Å away) move by up to 0.3 Å outwards and 0.1 Å inwards.", "That near the valence-band top, and at so high a charge, (+2/+1) may not lie in the gap at all, given the error of the correction for the cell's size.", "These further numbers aren't settled. By DD-RSH-CAM's own states, at +2, +1 and 0, (+1/0) lies 0.00 eV inside the conduction band.", "The remaining notes are on the crystal's structure and ground state.", "In r²SCAN+rVV10, a gap as narrow as this crystal's is often half the real one, or less."]}, "run_times": {"this_property": ["Our DFT code, r²SCAN DFPT permittivity and Born charges with their ground state (9 atoms, 225 k-points, 3,375-point k-mesh for the density and further k-points of its own for the field's response): 4.0 min on 16 vCPUs (AMD EPYC).", "Our DFT code, RPA@r²SCAN dielectric matrix at one q-point with its ground state (9 atoms, 4 k-points, 1,025 empty bands, 150 eV screening cutoff): 18 s on 16 vCPUs (AMD EPYC).", "Our DFT code, DD-RSH-CAM single point (9 atoms, 98 k-points): 79 s on 16 vCPUs (AMD EPYC).", "Our DFT code, DD-RSH-CAM's screened stand-in single point with band energies, 4 runs (9 atoms, 98 k-points): from 2.9 min (bands at 7 k-points) to 8.3 min (bands at 21 k-points) on 16 vCPUs (AMD EPYC), summing to 23 min.", "Our DFT code, r²SCAN single point, 2 runs (9 atoms): 8 s (72 k-points) and 12 s (225 k-points) on 4 vCPUs (AMD EPYC).", "Our DFT code, r²SCAN single point with band energies, 2 runs (9 atoms, 144 k-points): 7 s (bands at 101 k-points) and 8 s (bands at 96 k-points) on 16 vCPUs (AMD EPYC).", "Our DFT code, r²SCAN single point with band energies, 3 runs (9 atoms): from 8 s (98 k-points, bands at 4 k-points) to 14 s (144 k-points, bands at 36 k-points) on 4 vCPUs (AMD EPYC), summing to 34 s.", "Our DFT code, HSE06 single point with band energies, 4 runs (9 atoms, 98 k-points): from 2.8 min (bands at 7 k-points) to 5.6 min (bands at 20 k-points) on 16 vCPUs (AMD EPYC), summing to 18 min.", "Our DFT code, r²SCAN DFPT permittivity and Born charges with their ground state (9 atoms, 36 k-points): 8.5 min on 4 vCPUs (AMD EPYC).", "Our DFT code, r²SCAN DFPT Γ-point phonons with their ground state (9 atoms, 36 k-points): 7.0 min on 16 vCPUs (Intel Xeon).", "pydefect, finite-size charge corrections, 10 runs: 2 to 3 s each on 4 vCPUs (AMD EPYC), summing to 26 s.", "Its runs, timed or not, include those on the perfect crystal, and the semilocal search for the defect's structures."]}}